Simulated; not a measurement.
{"formula": "Sc2RhCu", "space_group": "Pmma", "property": "orbital make-up of the electronic states", "method": {"name": "r²SCAN, with Löwdin's projections of the states", "program": "our DFT code", "known_error": "In our tests on 61 crystals, our DFT code and VASP agreed within 0.05 eV on a centre and 1 point on a share nine times in ten, but another choice of orbitals often changes a share by 10 to 60% of itself, and typically moves a centre by 0.1 eV, or by 0.3 for an early metal's d and 0.7 for a metal's p."}, "notes": ["Our DFT code projects the states on free atoms' orbitals, made orthogonal by Löwdin's method, and our own script averages over energy, so counts and shares are approximate.", "A shell's centre is the mean energy of the middle 80% of its filled states, over all its element's atoms, and its marks are the means around their 10% and 90% points. Its count includes its share of the bonds, so a formally empty shell has one too.", "Energies are from the Fermi level, and states are counted down to −12 eV, or −17 for Sc 3d. A shell may have gaps between its marks, so its centre is a mean and needn't be a level. Weight in a distant band can pull a mark far out, and the centre too.", "Densities of states are of both spins, and are converged to about 5%, except beside narrow peaks and in dips. Those at the Fermi level are averaged over about 0.1 eV, so beside a steep edge they take in its tail.", "The rest of the states lies in shells that aren't named, such as most elements' outer s, or in no orbital, as between the atoms. Most metals' empty p shells aren't projected on, so their neighbours' counts and shares take in part of that weight.", "The d shell of Sc is wide enough to take in part of the neighbours' states, so its weight in the filled states and at the Fermi level can be too high."], "caution": "The crystal's structure or ground state is in some doubt; see the notes after the results.", "values": {"filled_shells": {"Sc 3d": {"electrons_per_atom": 1.9, "centre_eV": -2.25, "lower_mark_eV": -4.1, "upper_mark_eV": -0.3}, "Rh 4d": {"electrons_per_atom": 8.4, "centre_eV": -2.84, "lower_mark_eV": -4.0, "upper_mark_eV": -1.8}, "Cu 3d": {"electrons_per_atom": 9.7, "centre_eV": -3.35, "lower_mark_eV": -3.9, "upper_mark_eV": -2.6}}, "states_at_the_fermi_level_per_eV_per_atom": 0.52, "mean_states_per_eV_per_atom_in_ranges_from_the_fermi_level": {"−1.5 to 0 eV": 0.5, "−0.3 to 0 eV": 0.55, "0 to 0.3 eV": 0.45, "0 to 1.5 eV": 0.81}, "shares_at_the_fermi_level_percent": {"Sc 3d": 50, "Rh 4d": 14, "Cu 3d": 5, "the rest": 31}, "states_at_the_fermi_level_per_eV_per_atom_of_its_element": {"Sc 3d": 0.52, "Rh 4d": 0.3, "Cu 3d": 0.1}}, "structure": {"cell": {"a": 4.564, "b": 3.198, "c": 9.197}, "sites": [["Sc", "2e", 0.25, 0, 0.121], ["Sc", "2e", 0.25, 0, 0.6258], ["Rh", "2f", 0.25, 0.5, 0.8719], ["Cu", "2f", 0.25, 0.5, 0.3644]], "relaxed_in": "r²SCAN", "starting_structure": "a calculated one from the Alexandria database"}, "ground_state": {"method": "r²SCAN", "program": "our DFT code", "energy_above_hull_meV_per_atom": 1, "magnetic_order": "none"}, "notes_on_the_results": {"notes": ["Within 1.5 eV of the Fermi level the density of states, per eV and atom and averaged over about 0.1 eV, is highest (1.30) at +1.40 eV. Within 1.5 eV of the Fermi level it is lowest (0.42) at the lower end of that range.", "The remaining notes are on the crystal's structure and ground state.", "Learned potentials relaxed some other structures of this formula and put them higher, and DFT didn't calculate them, so one may still be lower."]}, "run_times": {"this_property": ["Our DFT code, r²SCAN single point with density of states (8 atoms, 352 k-points, 2,205-point k-mesh for the density of states): 22 s on 16 vCPUs (AMD EPYC)."]}}